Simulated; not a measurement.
{"formula": "Ba2SmInTe5", "space_group": "Cmc2_1", "property": "an insulator's band gap by Slater's half-occupation idea, a semilocal stand-in for GW", "method": {"name": "the DFT-1/2 method, starting from the crystal as relaxed in r²SCAN+rVV10", "program": "VASP 6.6.1; Quantum ESPRESSO 7.5 for the free atoms' tabulated potentials", "run_in": "PBEsol-1/2", "in_general": "Ferreira, Marques and Teles's method (2008) adds to PBEsol the change in an atom's potential on losing half an electron, cut off to give the widest gap. It is self-consistent, without spin–orbit coupling. Against Tran and Blaha's measured gaps (2017), ours average 0.3 eV too wide for 32 semiconductors (at worst 1.0), and too narrow for five wide-gap oxides (0.5), seven wide-gap halides (1.0), and copper(I) oxide and halides (0.9). Quantum ESPRESSO's atomic code gives that change in the potential, and VASP the levels. Our own scripts trim the change, add it to the PAW data, choose the shells and radii, and find the band edges.", "caveats": ["Its base functional and its rule for d shells were kept here partly because the alternatives overshot measured gaps further, and this crystal may have been among those compared.", "Our PAW files hold the 4f electrons of Sm in the core, as those of a trivalent ion, so its 4f moments and levels are left out unless a method treats that shell by name."]}, "values": {"band_gap_in_PBEsol-1/2_in_eV": 1.42, "excess_of_the_least_direct_gap_over_the_band_gap_in_PBEsol-1/2_in_eV": 0}, "structure": {"cell": {"a": 4.571, "b": 20.313, "c": 14.19}, "sites": [["Ba", "4a", 0, 0.1186, 0], ["Ba", "4a", 0, 0.1292, 0.3657], ["Sm", "4a", 0, 0.2091, 0.6646], ["In", "4a", 0, 0.4437, 0.2482], ["Te", "4a", 0, 0.0474, 0.6315], ["Te", "4a", 0, 0.2923, 0.018], ["Te", "4a", 0, 0.3107, 0.3204], ["Te", "4a", 0, 0.358, 0.6808], ["Te", "4a", 0, 0.4959, 0.9205]], "relaxed_in": "r²SCAN+rVV10", "starting_structure": "a measured one from the Crystallography Open Database"}, "notes_on_the_results": {"notes": ["Band gap in PBEsol-1/2, by VASP, on the structure that r²SCAN+rVV10 gave: 1.42 eV, direct, at Γ.", "In plain PBEsol, the valence top's projection on the atoms' orbitals is 94% Te p. Half an electron was taken from Te 5p.", "The radius was scanned on a coarser k-mesh, where plain PBEsol gives a gap of 0.61 eV. With Te 5p's potential cut off at 1.81, 2.12 and 2.47 Å, the gap is 1.24, 1.41 and 1.31 eV, so 2.16 Å was taken, at the peak of a curve through those.", "With the correction, the projection is 94% Te p at the valence top, and 52% In s, 29% Te p and 11% Te s at the conduction bottom. Only 60% of the bottom projects on the atoms' orbitals, so much of it lies outside their spheres, which those shares don't show.", "Band gap in r²SCAN+rVV10 itself, by our DFT code in the ground state: 1.01 eV, direct, at Γ."]}, "run_times": {"this_calculation": ["VASP, PBEsol-1/2 ground state and band-edge search, with the coarser runs that choose the correction (18 atoms, 20 k-points): 6.1 min on 16 vCPUs (AMD EPYC)."]}}